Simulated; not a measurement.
{"formula": "Mn4Al11", "space_group": "P-1", "property": "core-level shift in X-ray photoemission", "of": {"line": "Al 2p", "reference": "aluminium, in space group 225"}, "method": {"name": "r²SCAN without spin–orbit coupling, with a core electron lifted to the Fermi level on one atom in a supercell of 60 atoms, and the valence electrons relaxed (ΔSCF). Our own script subtracts the reference crystal's result", "program": "VASP 6.6.1", "known_error": "Our only tests on magnets were ten lines of Fe, Co, Ni, NiO, Co₃Sn₂S₂, CuBi₂O₄ and VN (to which r²SCAN gives moments), of which divalent Cu's lay 1.5 eV below the measured one, and the others from 0.7 below to 0.4 above, while in ionic oxides without moments most lines were about 1 eV too high."}, "notes": ["The sites of Al are numbered as the structure lists them, and a value without a site is the mean over its atoms.", "A positive shift is a higher binding energy than the reference's. The initial-state part is from the level's depth in the ground state, and the screening part is positive where the hole is screened less well than in the reference. Satellites, vibrations and surfaces are left out.", "The level's depth is from the crystal's own cell, and the screening part from two runs of the supercell with the same settings, with the hole and without. There the hole's atom is a species of its own, and the others may have softer PAW files.", "The reference was calculated at its measured structure.", "The remaining notes are on the crystal's structure and ground state.", "r²SCAN can give a metal moments that are too large, or that the real one lacks, and can choose the wrong order."], "values": {"binding_energy_from_the_fermi_level_eV": 72.33, "binding_energy_shift_eV": -0.37, "initial_state_part_eV": -0.61, "screening_part_eV": 0.24, "binding_energy_from_the_fermi_level_by_site_eV": {"Al1": 72.26, "Al2": 72.26, "Al3": 72.45, "Al4": 72.31, "Al5": 72.19, "Al6": 72.46}, "binding_energy_shift_by_site_eV": {"Al1": -0.44, "Al2": -0.44, "Al3": -0.25, "Al4": -0.39, "Al5": -0.51, "Al6": -0.24}, "initial_state_part_by_site_eV": {"Al1": -0.64, "Al2": -0.64, "Al3": -0.52, "Al4": -0.64, "Al5": -0.76, "Al6": -0.49}, "screening_part_by_site_eV": {"Al1": 0.2, "Al2": 0.2, "Al3": 0.27, "Al4": 0.25, "Al5": 0.25, "Al6": 0.25}, "counted_from": "the Fermi level", "reference_counted_from": "the Fermi level"}, "structure": {"cell": {"a": 5.006, "b": 5.099, "c": 8.804, "alpha": 74.72, "beta": 87.98, "gamma": 79.9}, "sites": [["Mn", "2i", 0.3235, 0.8635, 0.5969], ["Mn", "2i", 0.3373, 0.6107, 0.1287], ["Al", "1a", 0, 0, 0], ["Al", "2i", 0.0659, 0.8441, 0.318], ["Al", "2i", 0.154, 0.5411, 0.8735], ["Al", "2i", 0.1602, 0.3003, 0.3778], ["Al", "2i", 0.4142, 0.3419, 0.6313], ["Al", "2i", 0.4763, 0.1054, 0.1274]], "relaxed_in": "r²SCAN", "starting_structure": "a measured one from the Crystallography Open Database"}, "ground_state": {"method": "r²SCAN", "program": "our DFT code", "energy_above_hull_meV_per_atom": 9, "magnetic_order": "ferrimagnetic"}, "notes_on_the_results": {"notes": ["The spins were started in the crystal's ferrimagnetic order. The reference, aluminium, is calculated with no moments allowed, so any shift includes what the moments themselves do."]}, "run_times": {"this_property": ["VASP, r²SCAN ground state with its core levels, 2 runs: 12 s (1 atom, 23×23×23 k-mesh) and 37 min (15 atoms, 450 k-points, spin-polarised) on 16 vCPUs (AMD EPYC).", "VASP, r²SCAN ΔSCF core-level binding energy from a ground state and a core-hole run, 7 runs: from 77 s (27 atoms, 4×4×4 k-mesh) to 47 min (60 atoms, 3×3×3 k-mesh, spin-polarised) on 16 vCPUs (AMD EPYC), summing to 3.6 h.", "Together these used 68 vCPU-hours.", "Its runs, timed or not, include those on its reference."]}}